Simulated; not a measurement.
{"formula": "CePd2Ge", "space_group": "Pnma", "property": "band gap", "method": {"name": "HSE06, without phonons or spin–orbit coupling", "program": "dft", "known_error": "In our tests HSE06 closed several narrow gaps, of up to 0.3 eV, and an optical one of 0.75 eV. A zero can also be false where the real crystal has a lower symmetry."}, "notes": ["The remaining notes are on the crystal's structure and ground state.", "r²SCAN leaves the 4f electron of trivalent Ce at the Fermi level, which can make an insulator a metal. A partly filled 4f shell has several states in r²SCAN, and a calculation can end in one that is up to 0.1 eV per atom above the lowest.", "r²SCAN can give a metal moments that are too large, or that the real one lacks, and can choose the wrong order."], "caution": "The crystal's structure or ground state is in some doubt; see the notes after the results.", "values": {"band_gap_eV": 0.0}, "structure": {"cell": {"a": 7.769, "b": 6.946, "c": 5.766}, "sites": [["Ce", "4c", 0.0386, 0.25, 0.1556], ["Pd", "8d", 0.1751, 0.0509, 0.59], ["Ge", "4c", 0.3773, 0.25, 0.8429]], "relaxed_in": "r²SCAN", "starting_structure": "a calculated one from the Materials Project"}, "ground_state": {"method": "r²SCAN", "program": "dft", "energy_above_hull_meV_per_atom": 7, "band_gap_eV": 0.0, "magnetic_order": "ferromagnetic", "kind_of_order_is_decided_in_this_method": false}, "notes_on_the_results": {"notes": ["Neither spin has a gap at the Fermi level in HSE06.", "The remaining notes are on the crystal's structure and ground state.", "The magnetic order is undecided, since the lowest states are too close to rank with confidence."]}, "run_times": {"this_property": ["HSE06 single point with band energies, with its SCF unconverged (16 atoms, 54 k-points, bands at 13 k-points, spin-polarised): 4.3 min on 16 vCPUs (AMD EPYC).", "HSE06 single point with band energies (16 atoms, 54 k-points, bands at 13 k-points, spin-polarised): 76 min on 16 vCPUs (AMD EPYC).", "HSE06 single point with band energies (16 atoms, 54 k-points, bands at 13 k-points, spin-polarised): 25 min on 32 vCPUs (AMD EPYC).", "PBEsol+U single point, with its SCF unconverged (16 atoms, 12 k-points, spin-polarised): 11 min on 4 vCPUs (AMD EPYC).", "PBEsol+U single point, 2 runs (16 atoms, 12 k-points, spin-polarised): 4.8 to 9.0 min each on 4 vCPUs (AMD EPYC).", "PBEsol+U search for the lowest filling of the orbitals (16 atoms, 12 k-points, spin-polarised, light settings): 68 s on 4 vCPUs (AMD EPYC).", "Together these used 36 vCPU-hours."]}}